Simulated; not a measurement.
{"formula": "TiCoPtCu", "space_group": "Pmmm", "property": "optical response and colour of a metal", "method": {"name": "r²SCAN", "program": "dft", "known_error": "In our tests on 21 metals, its reflectance near 633 nm missed the measured one by 4 percentage points in the median, but by 19 to 28 in copper, TiN and AuAl₂, and in an earlier test by 38 in VN."}, "notes": ["The spectrum is that of independent particles, without local fields or spin–orbit coupling. The free electrons' damping isn't calculated, but taken as 0.1 eV. The transitions between bands are smeared by 0.1 eV, and their lifetimes, which would smooth peaks and dips, are left out.", "A reflectance is a flat surface's at normal incidence, and the colour is that of its mirror reflection in daylight. They and ε are means over polarisations. The film is free-standing and has that mean ε, and the sunlight is AM1.5G. The sphere is far smaller than the wavelength, and a value for a range is a mean over photon energy.", "r²SCAN puts the filled d bands of Cu too high, so any transitions from them begin too low, in a true metal by some tenths of an eV. These are the figures of the magnetic order that is given, and can change much with that order. The plasma energy and colour can be far off if the moments are false.", "The lowest plasmon is taken as the first energy at which ε₁ rises through zero with an ε₂ under 2, or under 5 if that zero is sharp.", "The remaining notes are on the crystal's structure and ground state.", "r²SCAN puts the magnetic metals Cr, Fe and Co too low in energy beside many of their compounds, so one that has been made can seem unstable, most of all where that element is among its competing phases.", "r²SCAN can give a metal moments that are too large, or that the real one lacks, and can choose the wrong order."], "structure": {"cell": {"a": 3.525, "b": 3.769, "c": 3.915}, "sites": [["Ti", "1a", 0, 0, 0], ["Co", "1f", 0.5, 0.5, 0], ["Pt", "1d", 0.5, 0, 0.5], ["Cu", "1g", 0, 0.5, 0.5]], "relaxed_in": "r²SCAN", "starting_structure": "a calculated one from the Alexandria database"}, "values": {"unscreened_plasma_energy_of_free_electrons_eV": 2.73, "least_unscreened_plasma_energy_over_polarisations_eV": 2.66, "polarisation_of_plasmon_and_onset": "none, as they are those of the mean ε", "lowest_plasmon_eV": null, "interband_onset_eV": null, "reflectance_percent": {"450 nm": 63, "550 nm": 66, "633 nm": 65, "650 nm": 65}, "permittivity_at_633_nm": {"ε1": 5.1, "ε2": 48}, "interband_ε2": {"0.5 eV": 25, "0.75 eV": 28, "1 eV": 36, "1.25 eV": 45, "1.5 eV": 46, "2 eV": 47, "3 eV": 22, "5 eV": 7.6}, "colour_CIELAB": {"L*": 85, "a*": 0, "b*": 2, "C*": 2}, "sunlight_absorbed_by_an_opaque_piece_percent": 37, "daylight_through_a_10_nm_film_percent": 10, "width_of_hyperbolic_range_eV": 0.0, "absorption_of_a_small_sphere_in_water_um2_per_um3": {"400 to 700 nm": 8.6, "700 to 1350 nm": 2.2}, "mean_interband_ε2_from_800_to_2500_nm": 36}, "ground_state": {"method": "r²SCAN", "program": "dft", "energy_above_hull_meV_per_atom": 75, "magnetic_order": "antiferromagnetic"}, "notes_on_the_results": {"notes": ["The free electrons' plasma energy is 2.73 eV (2.7 along a, 2.8 along b and 2.7 along c). The mean ε₁ first rises through zero at 0.35 eV, but with an ε₂ of 41 that is too damped to count as a plasmon. The mean ε has no plasmon up to 24 eV.", "Up to 8 eV, the mean ε₂ of the transitions between bands has a local peak of 48 at 1.8 eV. It is already over 1 at 0.3 eV, the lowest energy that is looked at, so no onset is given.", "At 633 nm, by axis, ε is 12 + 57i along a, 6.0 + 43i along b and −2.7 + 43i along c. Depending on the polarisation, it reflects 67% along a, 63% along b and 66% along c, a contrast of 3 points by the unrounded values.", "The absorption of a small sphere of it in water has no strong, clear peak between 0.5 and 5 eV, but rises to 70 μm² per μm³ by 5 eV. The sphere's plasmon needs ε₁ near −3.5 and a small ε₂.", "From 1.90 eV to 2.11 eV, ε₁ is negative for one polarisation and positive for another, and that is the widest of several such stretches. But to count as hyperbolic it has to be larger in size than ε₂ in both, and no such range is 0.05 eV wide. Within that stretch it comes nearest at 2.01 eV, where ε is 6.9 + 58i along a, 3.5 + 42i along b and −4.3 + 41i along c."]}, "run_times": {"this_property": ["r²SCAN single point with independent-particle optics (8 atoms, 2,304 k-points, 1,152-point k-mesh for the optics, 132 bands, k·p interpolation between the k-points, spin-polarised): 2.5 min on 16 vCPUs (AMD EPYC)."]}}